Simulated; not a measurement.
{"formula": "Sc4GaO", "space_group": "Cmcm", "property": "relaxed structure and formation energy", "method": {"name": "r²SCAN", "program": "dft", "known_error": "On alloys and other crystals with few anions or none in our tests, it missed measured formation enthalpies by 0.05 eV per atom and volumes by 1.5% on average. Its competing phases and elements may have used one too. Put on one zero, their energies agreed within 0.13 meV per atom in nine of ten, but about one magnetic run in fifty ended in another state."}, "notes": ["A learned potential took the relaxation's first steps, and DFT finished it. No distortion of lower symmetry was looked for, except any that an order of spins or orbitals brings, so the crystal may be unstable against one.", "The hull is built from a list of measured and predicted phases of these elements, in the same method. Most of those were relaxed by a learned potential and then loosely by DFT, which in a few left the potential's cell as it was.", "In our tests the cohesive energies of 22 transition metals missed by 0.4 eV per atom on average, and a compound carries its elements' errors in proportion.", "The states at the Fermi level are averaged over about 0.1 eV.", "A label such as Sc1 counts that element's sites, in the structure's order.", "The formation energy is relative to hcp Sc (ferromagnetic in r²SCAN, unlike the real metal; the moments lower it by about 40 meV per atom), α-Ga and O₂ molecules.", "Our list of phases has no other structure of this formula, so none was compared."], "values": {"formation_energy_eV_per_atom": -1.266, "energy_above_hull_meV_per_atom": 99, "cohesive_energy_eV_per_atom": 4.9, "band_gap_eV": 0.0, "states_at_fermi_level_per_eV_per_atom": 0.64, "unenhanced_sommerfeld_coefficient_mJ_per_K2_per_mol_of_atoms": 1.51, "density_g_per_cm3": 4.16, "volume_Å3_per_atom": 17.65, "magnetic_order": "none", "dimensions_of_bonding": 3, "is_polar": false, "nearest_neighbours_Å": {"Sc–O": 2.12, "Sc–Ga": 3.02}, "neighbours": {"Sc1": "2 O at 2.12 Å (180° apart), 8 Sc (2 at 3.02, 2 at 3.03 and 4 at 3.15 Å) and 4 Ga at 3.17 Å", "Sc2": "2 O at 2.26 Å (175° apart), 3 Ga (2 at 3.02 and 1 at 3.22 Å) and 10 Sc (4 at 3.09, 4 at 3.15 and 2 at 3.46 Å)", "Sc3": "1 O at 2.18 Å, 8 Sc at 2.83 to 3.46 Å and 3 Ga (2 at 3.04 and 1 at 3.47 Å)", "Ga": "13 Sc at 3.02 to 3.47 Å", "O": "6 Sc (2 at 2.12, 2 at 2.18 and 2 at 2.26 Å) [OSc₆ octahedron]"}, "lowest_mixture_of_other_formulas": [{"formula": "Sc3GaO", "space_group": "Pm-3m", "share_of_atoms": 0.833, "formation_energy_eV_per_atom": -1.639, "structure_is_from": "OQMD"}, {"formula": "Sc", "share_of_atoms": 0.167}], "energy_above_that_mixture_meV_per_atom": 99}, "structure": {"cell": {"a": 4.518, "b": 15.522, "c": 6.04}, "sites": [["Sc", "4a", 0, 0, 0], ["Sc", "4c", 0, 0.3969, 0.25], ["Sc", "8f", 0, 0.1952, 0.007], ["Ga", "4c", 0, 0.6047, 0.25], ["O", "4c", 0, 0.9038, 0.25]], "relaxed_in": "r²SCAN", "before_relaxation": {"source": "a calculated one from the Alexandria database", "space_group": "Cmcm", "cell": {"a": 4.528, "b": 15.65, "c": 6.093}, "sites": [["Sc", "4a", 0, 0, 0], ["Sc", "4c", 0, 0.3974, 0.25], ["Sc", "8f", 0, 0.1944, 0.007], ["Ga", "4c", 0, 0.6034, 0.25], ["O", "4c", 0, 0.9033, 0.25]]}}, "notes_on_the_results": {"notes": ["No lower state came from starting with parallel or opposed spins."]}, "run_times": {"relaxation_and_ground_state": ["The learned potential PET-MAD, first guess at the structure, which DFT may not use (12 atoms): 14 s on 4 vCPUs (Intel Xeon).", "r²SCAN single point, 10 runs (12 atoms): from 13 s (162 k-points, light settings) to 81 s (162 k-points, spin-polarised, light settings) on 4 vCPUs, summing to 5.2 min.", "r²SCAN single point, 5 runs (light settings): from 6 s (12 atoms, 200 k-points) to 19 s (24 atoms, 96 k-points, spin-polarised) on 16 vCPUs, summing to 68 s.", "r²SCAN relaxation (12 atoms, 200 k-points, 6 steps): 41 s on 4 vCPUs (Intel Xeon Platinum 8259CL).", "r²SCAN single point with band energies (12 atoms, 216 k-points, bands at 214 k-points): 13 s on 16 vCPUs (AMD EPYC).", "Together these used 46 vCPU-minutes."]}}